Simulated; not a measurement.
{"formula": "CaLa5", "space_group": "P4/mmm", "property": "magnetic moments under pressure", "method": {"name": "r²SCAN, from cells of slightly less and more volume with the shape and atoms relaxed, at 0 K", "program": "dft", "known_error": "In our tests of r²SCAN on three strongly magnetic metals, the net moment's fall with pressure was within 12% of the measured one in two of them, but three times too small in YFe₂, and in 29 crystals whose d ln m/d ln V was 1 or more, another meta-GGA found no magnetic order in half, and typically differed by a factor of two in the rest."}, "notes": ["The remaining notes are on the crystal's structure and ground state.", "r²SCAN can give a metal moments that are too large, or that the real one lacks, and can choose the wrong order."], "caution": "Some of these results are doubtful; see the notes after them.", "values": {"log_moment_slope_with_log_volume": 1.81, "hydrostatic_bulk_modulus_GPa": 21.1}, "structure": {"cell": {"a": 3.781, "c": 16.536}, "sites": [["Ca", "1a", 0, 0, 0], ["La", "1d", 0.5, 0.5, 0.5], ["La", "2g", 0, 0, 0.3391], ["La", "2h", 0.5, 0.5, 0.1833]], "relaxed_in": "r²SCAN", "starting_structure": "a calculated one from the Alexandria database"}, "ground_state": {"method": "r²SCAN", "program": "dft", "energy_above_hull_meV_per_atom": 0, "magnetic_order": "antiferromagnetic"}, "notes_on_the_results": {"notes": ["With 2% less and more volume (steps of 0.02 in ln V), and the shape and atoms relaxed, in the same magnetic order, the pressure changes by +0.43 and −0.41 GPa, which is a bulk modulus of 21.1 GPa. Each 1% of volume changes a by 0.38% and c by 0.24%.", "The integral of the spin density's size, which is 0.69 μB per atom, changes by −3.69% when squeezed and by +3.56% when stretched, so d ln m/d ln V is 1.81.", "Its elastic constants didn't settle whether the structure is mechanically stable, and these results are for it with its symmetry kept."]}, "run_times": {"this_property": ["r²SCAN relaxation in a fixed cell, 5 runs (6 atoms, 507 k-points, spin-polarised): from 32 s (1 step) to 69 s (3 steps) on 16 vCPUs (AMD EPYC), summing to 4.2 min."]}}